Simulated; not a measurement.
{"formula": "Na2BeSe2", "space_group": "Ibam", "property": "phonon spectrum", "method": {"name": "harmonic phonons by finite displacements in r²SCAN", "program": "The DFT code for the forces and phonopy 4.13 for the interpolation, with our own scripts for the force constants and sums", "known_error": "In our tests of r²SCAN on insulators without moments, the highest optical frequency at Γ, without any longitudinal shift, was typically 1.3% from the measured one (91 crystals) and the entropy at 298 K 1.2% (62), with nine in ten within about 6 and 4%, but one soft polar mode was 30% too low."}, "notes": ["The force constants are from frozen waves at 5 distinct wavevectors, on a superlattice that is at least 11 Å across.", "The LO–TO splitting is from Born charges and ε∞ found by perturbation theory with r²SCAN.", "The sums over the modes are given whether or not the crystal survives to each temperature, and leave out anharmonicity and thermal expansion.", "An instability between the calculated wavevectors could be missed, as could a weak one to a uniform strain.", "The Debye temperature is that of a Debye spectrum with the same mean frequency, and can lie far from the usual one, which rests on the sound waves.", "The dispersion's lines are in the reciprocal axes of the conventional cell, and run from Γ up to the wave that doubles the primitive cell. A point with * is interpolated, which is least sure for the lowest branches, and can make a real mode imaginary. At ζ = 0 the longitudinal modes have their shift for that direction.", "Wavevectors q are in the reciprocal axes of the conventional cell. After ≡ comes the shortest equivalent one.", "The remaining notes are on the crystal's structure and ground state.", "The gap in r²SCAN is typically 20 to 30% too narrow, by our tests."], "values": {"has_imaginary_modes": false, "highest_frequency_cm-1": 513, "optical_frequencies_at_gamma_cm-1": [80, 101, 108, 117, 118, 128, 129, 130, 137, 139, 140, 144, 146, 155, 157, 166, 174, 177, 180, 180, 204, 373, 386, 386, 471, 472, 501], "frequencies_at_zone_boundary_cm-1": {"q = (0, 0, 1) ≡ (0, 1, 0)": [40, 43, 54, 82, 95, 99, 113, 115, 120, 128, 135, 140, 140, 144, 146, 148, 152, 152, 173, 179, 181, 183, 184, 214, 373, 384, 388, 485, 495, 506], "q = (1/2, 1/2, 0)": [53, 57, 58, 86, 87, 96, 105, 112, 121, 126, 134, 135, 144, 146, 153, 154, 156, 160, 172, 174, 179, 179, 188, 219, 371, 385, 388, 469, 492, 513], "q = (0, 1/2, 1/2)": [58, 58, 86, 86, 101, 101, 113, 113, 119, 119, 127, 127, 140, 140, 148, 148, 159, 159, 168, 168, 176, 176, 200, 200, 388, 388, 461, 461, 485, 485], "q = (1/2, 0, 1/2)": [66, 66, 75, 75, 95, 95, 106, 106, 120, 120, 129, 129, 139, 139, 154, 154, 158, 158, 168, 168, 183, 183, 202, 202, 391, 391, 464, 464, 485, 485]}, "dispersion_cm-1": {"(ζ, 0, 0)": {"ζ = 0": [0, 0, 0, 80, 101, 108, 117, 121, 128, 129, 137, 139, 140, 143, 144, 146, 155, 157, 174, 177, 180, 180, 204, 212, 373, 386, 386, 472, 492, 501], "ζ = 1/2*": [50, 55, 62, 78, 93, 96, 106, 110, 112, 131, 134, 142, 143, 145, 153, 155, 156, 158, 170, 175, 179, 183, 185, 219, 371, 385, 388, 471, 489, 513], "ζ = 1": [40, 43, 54, 82, 95, 99, 113, 115, 120, 128, 135, 140, 140, 144, 146, 148, 152, 152, 173, 179, 181, 183, 184, 214, 373, 384, 388, 485, 495, 506]}, "(0, ζ, 0)": {"ζ = 0": [0, 0, 0, 80, 101, 108, 117, 118, 128, 129, 130, 137, 140, 144, 146, 146, 155, 157, 166, 174, 177, 180, 204, 220, 373, 386, 386, 471, 496, 501], "ζ = 1/2*": [28, 30, 61, 66, 99, 103, 108, 119, 126, 127, 131, 136, 142, 143, 147, 147, 156, 158, 169, 175, 177, 182, 194, 218, 373, 376, 396, 476, 495, 505], "ζ = 1": [40, 43, 54, 82, 95, 99, 113, 115, 120, 128, 135, 140, 140, 144, 146, 148, 152, 152, 173, 179, 181, 183, 184, 214, 373, 384, 388, 485, 495, 506]}, "(0, 0, ζ)": {"ζ = 0": [0, 0, 0, 80, 101, 108, 117, 118, 128, 130, 137, 139, 140, 144, 146, 155, 157, 163, 166, 174, 177, 180, 180, 204, 373, 386, 471, 472, 474, 501], "ζ = 1/2*": [48, 56, 86, 95, 102, 104, 109, 115, 116, 121, 122, 130, 132, 142, 155, 155, 157, 160, 165, 169, 169, 176, 200, 202, 388, 389, 466, 469, 472, 485], "ζ = 1": [40, 43, 54, 82, 95, 99, 113, 115, 120, 128, 135, 140, 140, 144, 146, 148, 152, 152, 173, 179, 181, 183, 184, 214, 373, 384, 388, 485, 495, 506]}}, "density_of_states": {"bin_width_cm-1": 40, "percent_of_modes": [1, 11, 17, 31, 17, 4, 0, 0, 0, 7, 1, 5, 7]}, "mean_frequency_cm-1": 194, "mean_frequency_by_element_cm-1": {"Na": 146, "Be": 424, "Se": 127}, "debye_temperature_of_the_mean_frequency_K": 373, "widest_gap_cm-1": 151, "branch_groups": [{"branches": 24, "range_cm-1": [0, 220], "kinetic_energy_percent": {"Na": 50, "Se": 49}}, {"branches": 6, "range_cm-1": [371, 513], "kinetic_energy_percent": {"Be": 95}}], "zero_point_energy_meV_per_atom": 36.1, "vibrational_free_energy_meV_per_atom": {"50 K": 36, "100 K": 32, "200 K": 13, "298 K": -16, "600 K": -147, "1000 K": -379}, "vibrational_entropy_J_per_K_mol_atoms": {"50 K": 3.6, "100 K": 11.5, "200 K": 24.0, "298 K": 32.7, "600 K": 49.3, "1000 K": 61.8}, "isochoric_heat_capacity_J_per_K_mol_atoms": {"50 K": 7.4, "100 K": 15.1, "200 K": 20.7, "298 K": 22.7, "600 K": 24.3, "1000 K": 24.7}, "isochoric_specific_heat_at_298_K_J_per_g_K": 0.533, "mean_on_site_force_constant_N_per_m": {"Na": 31, "Be": 100, "Se": 95}, "rms_displacement_along_one_axis_at_298_K_Å": {"Na": 0.148, "Be": 0.116, "Se": 0.113}, "rms_displacement_along_one_axis_at_0_K_Å": {"Na": 0.074, "Be": 0.072, "Se": 0.046}, "rms_displacement_by_axis_at_298_K_Å": {"Na": {"a": 0.153, "b": 0.142, "c": 0.148}, "Be": {"a": 0.117, "b": 0.12, "c": 0.111}, "Se": {"a": 0.121, "b": 0.115, "c": 0.103}}}, "structure": {"cell": {"a": 6.21, "b": 11.691, "c": 5.802}, "sites": [["Na", "8j", 0.1722, 0.3577, 0], ["Be", "4a", 0, 0, 0.25], ["Se", "8j", 0.1962, 0.1073, 0]], "relaxed_in": "r²SCAN", "starting_structure": "a calculated one, made by putting other elements into a structure from the Materials Project or the Crystallography Open Database and relaxing it with the learned potential PET-OMat"}, "ground_state": {"method": "r²SCAN", "program": "dft", "energy_above_hull_meV_per_atom": 0, "magnetic_order": "none"}, "notes_on_the_results": {"notes": ["The optical frequencies at Γ are without the shift of the longitudinal modes, which takes none above the highest.", "The zone's boundary is listed only where a wave doubles the cell. The softest mode there has 77% of its kinetic energy on Se and 18% on Na, and moves the atoms mostly along c."]}, "run_times": {"this_property": ["r²SCAN single point, 42 runs: from 15 s (10 atoms, 4×4×4 k-mesh) to 72 s (20 atoms, 32 k-points) on 4 vCPUs (Intel Xeon), summing to 34 min.", "r²SCAN DFPT permittivity and Born charges with their ground state (10 atoms, 48 k-points, further k-points of its own for the field's response): 12 s on 16 vCPUs (Intel Xeon).", "phonopy, phonon spectrum and thermal properties from given force constants (10 atoms): 3 s on 4 vCPUs (AMD EPYC).", "phonopy, phonon density of states from given force constants (10 atoms): 2 s on 4 vCPUs (AMD EPYC).", "phonopy, phonon dispersion from given force constants (10 atoms): 2 s on 4 vCPUs (AMD EPYC).", "Together these used 2.3 vCPU-hours."]}}